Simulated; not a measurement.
{"formula": "Bi2AsSe", "space_group": "R-3m", "property": "orbital make-up of the electronic states", "method": {"name": "r²SCAN+rVV10, with Löwdin's projections of the states", "program": "our DFT code", "known_error": "In our tests on 61 crystals, our DFT code and VASP agreed within 0.05 eV on a centre and 1 point on a share nine times in ten, but another choice of orbitals often changes a share by 10 to 60% of itself, and typically moves a centre by 0.1 eV, or by 0.3 for an early metal's d and 0.7 for a metal's p."}, "notes": ["Our DFT code projects the states on free atoms' orbitals, made orthogonal by Löwdin's method, and our own script averages over energy, so counts and shares are approximate.", "A shell's centre is the mean energy of the middle 80% of its filled states, over all its element's atoms, and its marks are the means around their 10% and 90% points. Its count includes its share of the bonds, so a formally empty shell has one too.", "Energies are from the Fermi level, and states are counted down to −17 eV. A shell may have gaps between its marks, so its centre is a mean and needn't be a level. Weight in a distant band can pull a mark far out, and the centre too.", "Densities of states are of both spins, and are converged to about 5%, except beside narrow peaks and in dips. Those at the Fermi level are averaged over about 0.1 eV, so beside a steep edge they take in its tail.", "The rest of the states lies in shells that aren't named, such as most elements' outer s, or in no orbital, as between the atoms.", "These states are calculated without spin–orbit coupling, which would split Bi 6p and Se 4p."], "structure": {"cell": {"a": 4.084, "c": 22.538}, "sites": [["Bi", "6c", 0, 0, 0.2536], ["As", "3a", 0, 0, 0], ["Se", "3b", 0, 0, 0.5]], "relaxed_in": "r²SCAN+rVV10", "starting_structure": "a calculated one from the Alexandria database"}, "values": {"filled_shells": {"Bi 6s": {"electrons_per_atom": 1.9, "centre_eV": -11.2, "lower_mark_eV": -13.7, "upper_mark_eV": -5.4}, "Bi 6p": {"electrons_per_atom": 2.6, "centre_eV": null, "lower_mark_eV": null, "upper_mark_eV": -0.7}, "As 4s": {"electrons_per_atom": 1.8, "centre_eV": -11.02, "lower_mark_eV": -13.4, "upper_mark_eV": -6.3}, "As 4p": {"electrons_per_atom": 3.6, "centre_eV": -3.26, "lower_mark_eV": null, "upper_mark_eV": -1.5}, "Se 4p": {"electrons_per_atom": 4.5, "centre_eV": -3.62, "lower_mark_eV": -6.4, "upper_mark_eV": -1.7}}, "states_at_the_fermi_level_per_eV_per_atom": 0.48, "mean_states_per_eV_per_atom_in_ranges_from_the_fermi_level": {"−1.5 to 0 eV": 0.26, "−0.3 to 0 eV": 0.39, "0 to 0.3 eV": 0.57, "0 to 1.5 eV": 0.59}, "shares_at_the_fermi_level_percent": {"Bi 6p": 75, "Se 4p": 8, "As 4p": 6, "As 4s": 4, "Bi 6s": 1, "the rest": 6}, "states_at_the_fermi_level_per_eV_per_atom_of_its_element": {"Bi 6s": 0.01, "Bi 6p": 0.72, "As 4s": 0.078, "As 4p": 0.12, "Se 4p": 0.15}}, "ground_state": {"method": "r²SCAN+rVV10", "program": "our DFT code", "energy_above_hull_meV_per_atom": 97, "magnetic_order": "none"}, "notes_on_the_results": {"notes": ["Part of Bi 6p lies far down, among the s bands, which pull its lower mark down to −9.9 eV, and can pull its centre too, which comes out at −3.87 eV, so neither is given as a value.", "Part of As 4p lies far down, among the s bands, which pull its lower mark down to −8.0 eV, so that isn't given as a value.", "Within 1.5 eV of the Fermi level the density of states, per eV and atom and averaged over about 0.1 eV, is highest (0.64) at +0.30 eV. Within 1.5 eV of the Fermi level it is lowest (0.14) at −0.85 eV."]}, "run_times": {"this_property": ["Our DFT code, r²SCAN+rVV10 single point with density of states (4 atoms, 10×10×10 k-mesh, 19×19×19 k-mesh for the density of states): 16 s on 16 vCPUs (AMD EPYC)."]}}